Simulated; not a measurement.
{"formula": "MgSO4", "space_group": "Cmcm", "property": "point defect", "of": {"defect": "C on O's site", "site": ["O", "8f", 0, 0.2493, 0.0621]}, "method": {"name": "r²SCAN supercell at one k-point, searched from several starting structures in PBEsol, corrected for its size, and set against HSE06's band edges", "program": "VASP 6.6.1, with our DFT code for the band edges and the permittivity, and pydefect 0.10.1 for the correction", "known_error": "Twenty-four acceptors' levels were 0.26 eV from measured ones on average, and mostly too deep, and localised holes were up to 0.8 eV too deep; formation energies were 0.5 eV off for Schottky and Frenkel pairs, nearly all in halides, and a like calculation of neutral oxygen vacancies was 0.8 eV off."}, "notes": ["O₂ is taken as no richer than at 1000 K and 1 bar, and all else is at 0 K.", "The remaining notes are on the crystal's structure and ground state.", "The gap in r²SCAN is typically 20 to 30% too narrow, by our tests."], "caution": "Some of these results are doubtful; see the notes after them.", "structure": {"cell": {"a": 5.184, "b": 7.899, "c": 6.464}, "sites": [["Mg", "4a", 0, 0, 0], ["S", "4c", 0, 0.351, 0.25], ["O", "8f", 0, 0.2493, 0.0621], ["O", "8g", 0.2346, 0.4622, 0.25]], "relaxed_in": "r²SCAN", "starting_structure": "a measured one from the Crystallography Open Database"}, "values": {"host_band_gap_eV": 7.79, "stable_charges": [2, 1, 0, -1, -2], "transition_levels": [{"charges": "+2/+1", "above_valence_band_eV": 2.37, "below_conduction_band_eV": 5.42}, {"charges": "+1/0", "above_valence_band_eV": 3.24, "below_conduction_band_eV": 4.54}, {"charges": "0/-1", "above_valence_band_eV": null, "below_conduction_band_eV": null}, {"charges": "-1/-2", "above_valence_band_eV": 5.86, "below_conduction_band_eV": 1.93, "kind": "hole localised at the defect"}], "formation_energy_with_fermi_level_at_valence_band_top_eV": {"+2": 0.41, "+1": 2.78, "0": 6.02, "-1": 10.25, "-2": 16.11}, "formation_energy_with_fermi_level_in_mid_gap_eV": 6.02, "growth_for_these_energies": {"favours_the_defect": "most", "chemical_potentials_from_elements_at_0_K_eV": {"C": -0.24, "O": -1.93}, "in_equilibrium_with": ["elemental S", "solid MgCO₃ from the Materials Project"]}, "unpaired_electrons": {"+2": 0, "+1": 1, "0": 0, "-1": 1, "-2": 0}, "capture_of_a_carrier": {"charge_before": 1, "captures": "electron", "zero_phonon_line_eV": 4.54, "relaxation_energy_eV": 1.22, "mean_phonon_energy_meV": 113, "huang_rhys_factor": 10.9, "classical_barrier_to_nonradiative_capture_eV": 2.25, "emission_peak_if_radiative_eV": 3.32, "emission_width_at_300_K_eV": 0.89}}, "ground_state": {"method": "r²SCAN", "program": "our DFT code", "energy_above_hull_meV_per_atom": 0, "magnetic_order": "none"}, "notes_on_the_results": {"notes": ["Charges from +2 to −2 were calculated, in a supercell of 96 atoms whose images lie 10.4 Å apart. There, at one mean-value k-point, away from Γ, VASP relaxed 17 defect structures with PBEsol, and then, with r²SCAN, the best at each charge that the defect held. A relaxation stops, often at its first step in the second functional, once it is predicted to gain under 4 meV more in the first or 8 meV in the second, and that gain is counted. One that runs out of steps may have up to 50 meV left. The size correction (after Kumagai and Oba) uses a static permittivity of 5.0 to 8.6 by axis. Of two sites it is on the one that is lowest at a charge of −2, by 0.33 eV in PBEsol. Its other charges were started only there, and on another site its levels may differ.", "Aligned by the mean electrostatic potential, HSE06's valence-band top lies 0.87 eV below r²SCAN's, and its conduction-band bottom 0.38 eV above r²SCAN's, whose gap is 6.53 eV with the supercell's settings. Unless it is said below, a deep level stays put while those edges move, so its depth changes by that edge's shift.", "The level (0/−1) isn't settled, since if the localised hole comes out too deep, it comes out too near the valence band. The crossing (0/−2) doesn't depend on that, and lies 5.04 eV above the valence-band top. At the level (−1/−2) the hole is localised on a single C (one with 3 Mg and 1 S neighbours). Its energy is taken from the orbital that it empties, in the distorted cell with that orbital filled, since r²SCAN would spread it out, and moves with the valence-band top from r²SCAN to HSE06.", "At a charge of −2, it has 1 S at 1.54 Å and 1 Mg at 2.10 Å, where O had 1 S at 1.46 Å and 1 Mg at 2.01 Å, and lies 0.4 Å off the site, and 2 Mg atoms have moved 0.8 Å towards the defect's site. At a charge of 0, it has 1 O at 1.23 Å, where O had 1 S at 1.46 Å and 1 Mg at 2.01 Å (of which 1 Mg is now 2.24 Å away and 1 S is now 1.87 Å away), and lies 0.5 Å off the site, and one S atom has moved 1.3 Å off its site. At a charge of +1, with one unpaired electron and 81% of the atoms' spin on one S, two O and one C, it has 1 O at 1.17 Å, where O had 1 S at 1.46 Å and 1 Mg at 2.01 Å (of which 1 Mg is now 2.35 Å away and 1 S is now 2.11 Å away), and lies 0.5 Å off the site, and one S atom has moved 1.4 Å off its site. At a charge of +2, it has 1 O at 1.15 Å, where O had 1 S at 1.46 Å and 1 Mg at 2.01 Å (of which 1 Mg is now 2.49 Å away and 1 S is now 2.77 Å away), and lies 0.8 Å off the site, and one S atom has moved 1.8 Å off its site. At a charge of −1 the defect has the localised hole. 56% of its orbital is on one C, with 22% in all on two O and 8% on one S nearby. The C's bond to S, of 1.54 Å, lengthens by 0.02 Å, and its 3 bonds to Mg, of 2.10 to 2.30 Å, change by between −0.02 and +0.74 Å. The C moves 0.29 Å relative to those neighbours.", "At a charge of +1 the defect can capture an electron from the conduction-band bottom, which frees 4.54 eV. The atoms then move, by 1.9 amu^½ Å in mass-weighted distance, and give 1.22 eV to phonons, so the emission peaks at 3.32 eV. Of that relaxation, 0.45 eV is the correction for the cell's size, mostly for the ions' polarisation beyond it. The motion and its forces are only those within the cell. By the forces that set off that motion, the phonons' mean energy is 113 meV, and so the Huang–Rhys factor is 11. That makes the band 0.87 eV wide at half its height in the cold, and 0.89 eV at 300 K. The two states' parabolas cross 2.3 eV up, which is the classical barrier to capture without light. Any error in HSE06's gap passes into these energies. Stiff modes rule the phonons' mean energy, so the Huang–Rhys factor is a lower bound. The electron is taken from its band's edge, though by this method it first traps itself in this crystal, by 1.67 eV, which would lower the zero-phonon line by as much. In our tests in GaN, this method's emission peaks were 0.15 to 0.9 eV too low.", "By this method a hole also traps itself in the perfect crystal, by 0.91 eV, so no more than the rest of its depth binds it to the defect.", "These numbers aren't settled, and are only for information. Counted from the valence-band top, the runs put the level (0/−1) at 4.23 eV.", "The charge −1 may not be stable, since its hole moves with a band edge that may lie far beyond HSE06's. Only the nearest neighbours are listed, so longer bonds may be left out. HSE06 often makes so wide a gap too narrow, by a few tenths of an eV or, in the widest, by over 2 eV, so levels may lie further from one edge or both than is given, and one just inside the true gap may be missed. The edges' error also passes into the formation energies of charged states, and of those with a shallow or localised carrier."]}, "run_times": {"this_property": ["Our DFT code, r²SCAN single point (12 atoms, 72 k-points): 6 s on 4 vCPUs (AMD EPYC).", "Our DFT code, HSE06 single point with band energies (12 atoms, 48 k-points, bands at 1 k-point): 16 s on 16 vCPUs (AMD EPYC).", "Our DFT code, r²SCAN single point with band energies (12 atoms, 180 k-points, bands at 4 k-points): 10 s on 4 vCPUs (AMD EPYC).", "Our DFT code, r²SCAN DFPT Γ-point phonons, permittivity and Born charges with their ground state (12 atoms, 72 k-points, further k-points of its own for the field's response): 17 s on 16 vCPUs (AMD EPYC).", "pydefect, finite-size charge corrections, 25 runs: 2 to 3 s each on 4 vCPUs, summing to 62 s.", "Its runs, timed or not, include those on the perfect crystal, and any on an element, but not those behind its hull of competing phases."]}}